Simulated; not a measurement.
{"fragment": "Si2H6", "formula": "Si2H6", "covered_by": "CH3*, 6 in the cell, or 4.8 a nm²", "face": "tetragonal WSi₂(112)", "about": "Part of a network of reactions for the thermal atomic layer deposition of WSi2 on itself. The slab was cut from the crystal at rev-vdW-DF2's lattice (a = 3.226, c = 7.858 Å), and is 8.4 Å thick, with its lowest 57% of atoms held and Si outermost. In rev-vdW-DF2 it had the lowest surface energy of 19 endings of 9 low-index faces that aren't polar, each in its smallest cell, at chemical potentials midway between those of the film's equilibria with its two neighbouring solids. In rev-vdW-DF2's tests of this slab with Cl, CO and an adatom, a finer k-mesh than the energies' moved an energy of adsorption by up to 0.005 eV (0.3%), a wider cell (where the site was the same) by 0.04 eV (2.4%), and more held layers by 0.09 eV (5.5%), where the percentages are of those energies' mean size. Its outer atoms shift off their symmetric places, in patterns that lie within 0.02 eV a cell of one another. The film is taken to be this form of the crystal, though it may grow in another, or be amorphous.", "method": "Plane-wave PAW DFT in our DFT code. rev-vdW-DF2 made the structures and vibrations, from starts that learned potentials proposed, and r²SCAN+rVV10, optB88-vdW and RPBE are single points on those structures. optB88-vdW is close kin to rev-vdW-DF2, so their agreement shows little. RPBE has no dispersion, so it binds large fragments too weakly, to the slab and to each other. A star marks what is adsorbed. Energies are electronic, with no zero-point energy unless they say so. PET-MAD ran with D3 dispersion. The slab is W24Si60, with its lowest 48 atoms held, in a cell of 1.24 nm² by 27.5 Å, with a dipole correction. Its k-mesh is 2×2 shifted for structures and 3×3 for energies, which are extrapolated from a Gaussian smearing of 0.2 eV. Each energy had a search for lower electronic states. rev-vdW-DF2's also tested for a magnet, and the other methods have spin only where it found one. In a bond or a structure the slab's atoms are marked (s) and the layer's (l), and z is from the slab's highest atom under the layer alone. Atoms count as bonded within 1.22 times the sum of their covalent radii plus 0.1 Å, and hollows of different stacking aren't told apart. Wavenumbers are with the slab held still, so by the reduced mass the stretch of a bond to one of its atoms is too low, by up to about half where that atom is much the lighter. The layer is held still too, so the stretch of a heavy atom's bond to one of its light atoms can be several times too low. The layer's copies are spectators, and whatever the equation names is added to them. Every structure has that same count, which stay whole on the slab but are arranged anew, and its energy is taken against the layer alone, as its own search arranged it, which needn't be the lowest way. What is added can squeeze the spectators into the rest of a small cell, which can cost more than on a wide face at this coverage. Only a metal atom that is added, bare or in a complex, may bond to spectators, and not if one of its ligands is their like. Any other bond to one counts as another species, and so as another step. Whether such a layer would form, or last at a process's temperature, isn't tested here.", "the_layer_alone_in_rev-vdW-DF2": {"copies_by_their_bonds": {"C to 1 Si": 6}}, "known_errors": ["Against 9 binding energies of H, O and small molecules on Ru, Rh and Ir, derived from measurements, the mean absolute error was 0.33 eV (29% of the mean size) in rev-vdW-DF2, 0.49 (43%) in r²SCAN+rVV10, 0.33 (29%) in optB88-vdW and 0.29 (25%) in RPBE. In rev-vdW-DF2, all of them were too strong. RPBE's error is mostly that of NH₃ and two alkanes, which it binds too weakly or not at all. In rev-vdW-DF2, 7 differences between them of over 0.2 eV (0.61 on average) were 25% off, and 100% had the right sign. So rev-vdW-DF2 missed our pass mark (0.2 eV and 25%, with differences under 50% off and 85% right in sign). Trends between faces are barely tested. No measured case had a halogen, a precursor or a large ligand, or was on Mo or a compound.", "That check is of clean faces. Among spectators only two values were checked, water's binding among O on Ru and CO's barrier to burning among O on Rh (with 0.44 of a layer, against the measured 0.5), and the mean absolute error was 0.18 eV (20% of the mean size) in rev-vdW-DF2, 0.33 (37%) in r²SCAN+rVV10, 0.18 (21%) in optB88-vdW and 0.27 (30%) in RPBE. These are too few for a pass.", "A lower arrangement may exist. A fragment that is no step's reactant has seldom had such a start.", "Of 161 random states and tops on covered faces, a search twice as long from another seed found one lower by over 0.1 eV for 29 (18%), by 1.12 eV at most, and only a higher one for 25. It found one for 1 of the 2 that had none.", "In 14 random cases with no spin in the narrower cells, VASP's r²SCAN+rVV10 gave the saddles' heights over their two ends within 0.008 eV of this program's on average (1.0% of their mean size), and 0.04 eV at worst."], "search": "The learned potential PET-MAD relaxed 56 starts, and then 32 changes to the lowest. The starts brought the free molecule down onto the layer or into a hole in it, or took its poses from the clean face, so a lower form may lie behind a barrier. Another learned potential relaxed the lowest again. DFT relaxed 5 of the proposed structures.", "reaction": "Si2H6(g) → Si2H6*", "its_energy_eV": {"covered": {"rev-vdW-DF2": -0.24, "r²SCAN+rVV10": -0.26, "optB88-vdW": -0.35, "RPBE": 0.18, "range": "0.53 eV, 206% of their mean size (0.11 eV without RPBE)", "signs": "differ, but only by RPBE's"}, "clean": {"rev-vdW-DF2": -0.39, "r²SCAN+rVV10": -0.38, "optB88-vdW": -0.46, "RPBE": 0.2}}, "rise_from_the_clean_face_eV": {"rev-vdW-DF2": 0.15, "r²SCAN+rVV10": 0.12, "optB88-vdW": 0.12, "RPBE": -0.03, "range": "0.18 eV, 171% of their mean size (0.03 eV without RPBE)", "signs": "too near zero to tell"}, "in_rev-vdW-DF2": {"bonded": "it lies clear of the slab", "bonded_on_the_clean_face": "no bond to the slab", "bonds_to_the_slab_Å": "none, and the nearest contact is 3.59 Å", "own_bonds_Å": {"Si1–H2": 1.49, "Si1–H3": 1.5, "Si1–H4": 1.5, "Si1–Si5": 2.35, "Si5–H6": 1.49, "Si5–H7": 1.49, "Si5–H8": 1.5}, "bader_charge_e": 0.0, "bader_charges_e": {"Si1": 1.93, "H2": -0.65, "H3": -0.65, "H4": -0.65, "Si5": 1.95, "H6": -0.65, "H7": -0.65, "H8": -0.65}, "work_function_eV": {"the_layer_alone": 4.12, "with_it": 4.13}, "wavenumbers_cm-1": "30 38 46 61 79 138 199 366 385 419 609 617 813 888 909 913 924 926 2137 2146 2148 2154 2159 2164", "to_the_nearest_spectators_Å": ["Si1–H(l) 3.18", "Si1–H(l) 3.19", "Si5–H(l) 3.20"], "structure_Å": "Si1 0.00 0.00 4.35; H2 0.94 -1.13 4.59; H3 -0.19 0.14 2.87; H4 -1.32 -0.34 4.96; Si5 0.85 1.98 5.28; H6 1.23 1.74 6.71; H7 -0.18 3.06 5.24; H8 2.06 2.44 4.54; H(l) -0.71 -2.32 2.28; H(l) 2.33 -0.81 2.32; H(l) 0.63 3.01 2.27"}, "run_times": ["a search for a fragment's layers with the learned potential PET-MAD (156 atoms): 7,983 s on 16 vCPUs (AMD EPYC).", "anneals by molecular dynamics, and relaxations with a learned potential, and not DFT (108 atoms): 103 s on one shared H100.", "relaxations with a learned potential, and not DFT, 2 runs (108 to 116 atoms): 1 to 2 s each on one shared H100.", "rev-vdW-DF2 relaxation of a slab in our DFT code, 6 runs (108 to 116 atoms): 119 to 280 s each on 16 vCPUs (AMD EPYC, Intel Xeon).", "rev-vdW-DF2 single point on a slab in our DFT code, with a search for lower electronic states, 4 runs (108 to 116 atoms): 53 to 310 s each on 16 vCPUs (AMD EPYC, Intel Xeon).", "a search for a fragment's poses with the learned potential PET-MAD (92 atoms): 310 s on 16 vCPUs (AMD EPYC).", "a search for a fragment's poses among spectators with the learned potential PET-MAD (116 atoms): 433 s on 16 vCPUs (AMD EPYC).", "r²SCAN+rVV10 single point on a slab in our DFT code, with a search for lower electronic states, 2 runs (108 to 116 atoms): 257 to 309 s each on 16 vCPUs (Intel Xeon).", "optB88-vdW single point on a slab in our DFT code, with a search for lower electronic states, 2 runs (108 to 116 atoms): 39 to 49 s each on 16 vCPUs (AMD EPYC).", "RPBE single point on a slab in our DFT code, with a search for lower electronic states, 2 runs (108 to 116 atoms): 44 to 54 s each on 16 vCPUs (Intel Xeon).", "rev-vdW-DF2 force constants of an adsorbate by finite differences in our DFT code, 2 runs (116 atoms): 260 to 429 s each on 16 vCPUs (AMD EPYC)."]}